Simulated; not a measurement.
{"formula": "Sr4Hf3SnO12", "space_group": "P-1", "property": "point defect", "of": {"defect": "Al on Hf's site", "site": ["Hf", "1a", 0, 0, 0]}, "method": {"name": "HSE06 supercell at one k-point, with the atoms held where r²SCAN left them after a search in PBEsol, and corrected for its size", "program": "VASP 6.6.1, with our DFT code for the band gap and the permittivities, and pydefect 0.10.1 for the correction", "known_error": "Only two deep acceptors' levels were checked, which were 0.06 and 0.13 eV deeper than measured; it binds localised holes less deeply than our study in r²SCAN, by up to 2 eV in the widest gaps."}, "notes": ["Only the nearest neighbours are listed, so longer bonds may be left out.", "The remaining notes are on the crystal's structure and ground state.", "The gap in r²SCAN is typically 20 to 30% too narrow, by our tests."], "caution": "Some of these results are doubtful; see the notes after them.", "structure": {"cell": {"a": 5.757, "b": 5.779, "c": 8.146, "alpha": 90.03, "beta": 90.02, "gamma": 90.03}, "sites": [["Sr", "2i", 0.0061, 0.5249, 0.2511], ["Sr", "2i", 0.4955, 0.0256, 0.2514], ["Hf", "1a", 0, 0, 0], ["Hf", "1b", 0, 0, 0.5], ["Hf", "1e", 0.5, 0.5, 0], ["Sn", "1h", 0.5, 0.5, 0.5], ["O", "2i", 0.0668, 0.0145, 0.7498], ["O", "2i", 0.215, 0.285, 0.035], ["O", "2i", 0.2227, 0.2787, 0.4638], ["O", "2i", 0.2792, 0.7775, 0.4647], ["O", "2i", 0.2851, 0.7848, 0.0346], ["O", "2i", 0.4323, 0.5134, 0.749]], "relaxed_in": "r²SCAN", "starting_structure": "a guess, made by putting other elements into another crystal's structure, and relaxing or resizing it with learned potentials"}, "values": {"host_band_gap_eV": 5.93, "stable_charges": null, "transition_levels": null}, "ground_state": {"method": "r²SCAN", "program": "our DFT code", "energy_above_hull_meV_per_atom": 0, "magnetic_order": "none"}, "notes_on_the_results": {"notes": ["Charges from +3 to −1 were calculated, in a supercell of 80 atoms whose images lie 11.5 Å apart. There, at one mean-value k-point, away from Γ, VASP relaxed 22 defect structures with PBEsol, and then, with r²SCAN, the best at each charge that the defect held. A relaxation stops, often at its first step in the second functional, once it is predicted to gain under 4 meV more in the first or 8 meV in the second, and that gain is counted. One that runs out of steps may have up to 50 meV left. The size correction (after Kumagai and Oba) uses a static permittivity of 23 to 28 by axis. Of three sites it is on the one that is lowest at a charge of −1, by 0.08 and 0.12 eV in PBEsol. Its other charges were started only there, and on another site its levels may differ.", "VASP then ran HSE06 on five of the defect's structures and on the perfect cell, with the atoms held. Those are the states that were stable in r²SCAN or might become so, and the hybrid hasn't tested any other charge. The valence-band top is the perfect cell's highest level, moved by r²SCAN's step from its k-point to the true top, and the gap of 5.9 eV is HSE06's by our DFT code. These values leave out spin–orbit coupling, which hardly changes the ground state's gap.", "The study in r²SCAN has these doubts. At a charge of +2 the last hole lies on the host, is repelled by the defect, and is bound by less than the valence-band top moves from r²SCAN to HSE06, so that charge isn't counted. At a charge of +1, but for the move of the valence-band top to HSE06's, holes are bound hardly more deeply than in the perfect crystal, if at all, and may lie on the host. So that charge isn't counted. By this method a hole also traps itself in the perfect crystal, by 0.52 eV, so no more than the rest of its depth binds it to the defect. Whether a charge more positive than 0 is stable isn't known, since that turns on an energy that this method can't give. The hybrid ran only on its structures, so a level beside a charge of +1 isn't settled here either.", "A charge of +2 isn't counted, since in r²SCAN the last carrier at +2 lies on the host, and is repelled by the defect.", "As the Fermi level rises through the gap, the defect's charge seems to go from +2 to −1. (+2/−1) isn't settled, and came out 0.81 eV above the valence-band top and 5.12 eV below the conduction-band bottom. It takes more than one electron at once (negative U), and there the charge +1 lies 0.65 eV higher and 0 lies 0.07 eV higher.", "Counting from the valence-band top, the study from r²SCAN's energies, in the same gap, has (+2/+1) at 0.75 eV; (+1/0) unsettled at 0.78 eV; (0/−1) at 1.12 eV. That study's energy at a charge of 0 isn't plain r²SCAN's, whose self-interaction tends to spread a carrier. The trapped hole's energy is taken from its orbital, as calculated in the same structure without that carrier. Not all of that study's levels are settled.", "At a charge of −1, it has 6 O at 1.99 Å, where Hf had 6 O at 2.08 Å. At a charge of +2, with one unpaired electron and 66% of the atoms' spin on four O, it has 6 O at 1.80 to 2.11 Å, where Hf had 6 O at 2.08 Å, and lies 0.3 Å off the site, and one O atom has moved 1.0 Å off its site, and two O have formed a bond of 1.49 Å.", "At a charge of +2, HSE06 leaves a force of 1.0 eV/Å, net of any in the perfect cell, on an atom, so that state might gain up to some tenths of an eV by relaxing. With self-interaction taken out, the study in r²SCAN traps a hole 1.12 eV from the valence-band top, at a charge of 0. Methods can differ by half an eV or more on such a carrier, even on one structure.", "HSE06 often makes so wide a gap too narrow, by a few tenths of an eV or, in the widest, by over 2 eV, so levels may lie further from one edge or both than is given, and one just inside the true gap may be missed."]}, "run_times": {"this_property": ["Our DFT code, r²SCAN single point (20 atoms, 36 k-points): 15 s on 4 vCPUs (Intel Xeon).", "Our DFT code, HSE06 single point with band energies (20 atoms, 24 k-points, bands at 2 k-points): 1.9 min on 16 vCPUs (AMD EPYC).", "Our DFT code, r²SCAN single point with band energies (20 atoms, 64 k-points, bands at 4 k-points): 11 s on 16 vCPUs (AMD EPYC).", "Our DFT code, r²SCAN DFPT Γ-point phonons, permittivity and Born charges with their ground state (20 atoms, 36 k-points, further k-points of its own for the field's response): 65 s on 16 vCPUs (AMD EPYC).", "pydefect, finite-size charge corrections, 34 runs: 1 to 3 s each on 4 vCPUs, summing to 88 s.", "Its runs, timed or not, include those on the perfect crystal, and the semilocal search for the defect's structures."]}}